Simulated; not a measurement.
{"formula": "Pd3InSb8", "space_group": "R-3", "property": "electric field gradients and quadrupole couplings", "method": {"name": "r²SCAN+rVV10", "program": "our DFT code", "known_error": "In our tests on 74 crystals, 83 quadrupole couplings of various elements lay typically 10% from the measured ones, and within 25% four times in five, though small ones can be far off."}, "notes": ["The gradients are for atoms at rest. Vzz is the tensor's principal value of largest size. A coupling is the size of eQVzz/h, for the isotope's tabulated quadrupole moment Q (Stone, IAEA, INDC(NDS)-0833, 2021). A site's number counts its element's sites in the structure's order.", "Spin–orbit coupling is left out, which can move the gradients at and beside In and Sb. In our tests it moved some heavy elements' by next to nothing, and Bi's in Bi₂Se₃ by over half.", "The gradient at Pd is what is left of large parts that cancel. In our repeats of gradients over 0.3 × 10²¹ V/m² that passed our other checks, our DFT code's and VASP's sizes differed by over a quarter at 3 of 36 sites of Pd and 12 of 55 of Pt."], "caution": "Some of these results are doubtful; see the notes after them.", "structure": {"cell": {"a": 9.364, "c": 11.553}, "sites": [["Pd", "9d", 0.5, 0, 0.5], ["In", "3b", 0, 0, 0.5], ["Sb", "6c", 0, 0, 0.1258], ["Sb", "18f", 0.0012, 0.2676, 0.6337]], "relaxed_in": "r²SCAN+rVV10", "starting_structure": "a calculated one, made by putting other elements into a structure from the Materials Project or the Crystallography Open Database and relaxing it with the learned potential PET-OMat"}, "values": {"sites": {"Pd": {"Vzz_1e21_V_per_m2": -2.39, "asymmetry": 0.47, "isotope": "105Pd", "quadrupole_coupling_size_MHz": 38.1, "highest_NQR_line_MHz": 11.0}, "In": {"Vzz_1e21_V_per_m2": 0.17, "asymmetry": 0.0, "isotope": "115In", "quadrupole_coupling_size_MHz": 3.12, "highest_NQR_line_MHz": 0.521}, "Sb1": {"Vzz_1e21_V_per_m2": 3.71, "asymmetry": 0.0, "Vzz_axis": "along c (towards a neighbouring Sb)", "isotope": "121Sb", "quadrupole_coupling_size_MHz": 48.7, "highest_NQR_line_MHz": 14.6}, "Sb2": {"Vzz_1e21_V_per_m2": -6.43, "asymmetry": 0.64, "Vzz_axis": "at 24° to its shortest bond (to Pd)", "isotope": "121Sb", "quadrupole_coupling_size_MHz": 84.4, "highest_NQR_line_MHz": 23.7}}}, "ground_state": {"method": "r²SCAN+rVV10", "program": "our DFT code", "energy_above_hull_meV_per_atom": 57, "magnetic_order": "none"}, "notes_on_the_results": {"notes": ["At Sb1, a coarser mesh of k-points changes the gradient by 6%.", "By Löwdin's projections, Sb1's p orbital along the axis of Vzz holds 1.02 electrons, and the two across it 1.12 each on average; Sb2's p orbital along the axis of Vzz holds 1.15 electrons, and the two across it 1.05 each on average. These counts move charge from anions to cations, so they compare only between sites with like neighbours, and to about 0.03 electron. In our tests an imbalance of under 0.2 electron followed the gradient poorly.", "At Pd and In, a coarser mesh of k-points may change the gradient by up to a quarter, or by 0.04 × 10²¹ V/m² where it is small."]}, "run_times": {"this_property": ["Our DFT code, r²SCAN+rVV10 single point with electric field gradients, 2 runs (12 atoms): 12 s (324 k-points) and 16 s (686 k-points) on 16 vCPUs (AMD EPYC).", "Our DFT code, r²SCAN+rVV10 single point (12 atoms, 324 k-points): 22 s on 16 vCPUs (Intel Xeon).", "Together these used 13 vCPU-minutes."]}}